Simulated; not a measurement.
{"formula": "Na3AcS3", "space_group": "R-3", "property": "orbital make-up of the electronic states", "method": {"name": "r²SCAN+rVV10, with Löwdin's projections of the states", "program": "our DFT code", "known_error": "In our tests on 61 crystals, our DFT code and VASP agreed within 0.05 eV on a centre and 1 point on a share nine times in ten, but another choice of orbitals often changes a share by 10 to 60% of itself, and typically moves a centre by 0.1 eV, or by 0.3 for an early metal's d and 0.7 for a metal's p."}, "notes": ["Our DFT code projects the states on free atoms' orbitals, made orthogonal by Löwdin's method, and our own script averages over energy, so counts and shares are approximate.", "A shell's centre is the mean energy of the middle 80% of its filled states, over all its element's atoms, and its marks are the means around their 10% and 90% points. Its count includes its share of the bonds, so a formally empty shell has one too.", "Energies are from the valence-band top, and states are counted down to −12 eV, or −17 for Ac 6d and S 3p. A shell may have gaps between its marks, so its centre is a mean and needn't be a level. Weight in a distant band can pull a mark far out, and the centre too.", "The shares of the highest filled and the lowest empty state are means over any states that are degenerate with them. Those within 0.3 eV can differ, since a flatter band nearby can outweigh that state.", "The d shell of Ac is wide enough to take in part of the neighbours' states, so its weight in the filled states can be too high.", "The f shell of Ac is empty in the free atom, so its count is mixed in from other states, and its weight in the filled states depends much on the projection.", "The values leave out spin–orbit coupling.", "The remaining notes are on the crystal's structure and ground state.", "The gap in r²SCAN+rVV10 is typically 20 to 30% too narrow, by our tests."], "caution": "Some of these results are doubtful; see the notes after them.", "values": {"filled_shells": {"Ac 6d": {"electrons_per_atom": 1.8, "centre_eV": null, "lower_mark_eV": null, "upper_mark_eV": -0.6}, "Ac 5f": {"electrons_per_atom": 0.5, "centre_eV": -1.53, "lower_mark_eV": -9.9, "upper_mark_eV": -0.1}, "S 3p": {"electrons_per_atom": 5.0, "centre_eV": -0.81, "lower_mark_eV": -1.7, "upper_mark_eV": -0.2}}, "shares_within_0.3_eV_of_the_valence_band_top_percent": {"S 3p": 92, "Ac 5f": 4, "Ac 6d": 1, "the rest": 3}, "shares_within_0.3_eV_of_the_conduction_band_bottom_percent": {"S 3p": 4, "Ac 6d": 3, "Ac 5f": 1, "the rest": 91}, "shares_of_the_highest_filled_state_percent": {"S 3p": 92, "Ac 5f": 6, "the rest": 2}, "shares_of_the_lowest_empty_state_percent": {"S 3p": 1, "Ac 5f": 1, "the rest": 97}}, "structure": {"cell": {"a": 7.858, "c": 21.068}, "sites": [["Na", "18f", 0.0124, 0.2893, 0.1189], ["Ac", "6c", 0, 0, 0.3339], ["S", "18f", 0.0069, 0.3785, 0.9186]], "relaxed_in": "r²SCAN+rVV10", "starting_structure": "a calculated one from the Alexandria database"}, "ground_state": {"method": "r²SCAN+rVV10", "program": "our DFT code", "energy_above_hull_meV_per_atom": 49, "magnetic_order": "none"}, "notes_on_the_results": {"notes": ["Part of Ac 6d lies far down, among the s bands, which pull its lower mark down to −10.6 eV, and can pull its centre too, which comes out at −2.64 eV, so neither is given as a value.", "The rest of the states lies in shells that aren't named, such as most elements' outer s, or in no orbital, as between the atoms. At the conduction-band bottom it is so large that the named shells are a poor description. Most metals' empty p shells aren't projected on, so their neighbours' counts and shares take in part of that weight."]}, "run_times": {"this_property": ["Our DFT code, r²SCAN+rVV10 single point with density of states (14 atoms, 4×4×4 k-mesh, 9×9×9 k-mesh for the density of states): 28 s on 16 vCPUs (Intel Xeon)."]}}